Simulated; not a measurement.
{"molecule": "WCl5(OMe2)", "what": "The cross section and rate for the ionisation of pentachloro(dimethyl ether)tungsten by electrons, with its polarisability, in the gas", "formula": "C2H6Cl5OW", "ligands": {"OMe2": "dimethyl ether"}, "about": "Each species is calculated as one molecule in vacuum, in its lowest form found. Molecules are chosen to fill series, and some have never been made.", "series": ["The ions of MCl5(OMe2), in the gas", "The ions of WCl5L (L neutral), in the gas"], "method": {"structure": "The lowest form found of the neutral, a doublet, from starts that the learned potential OrbMol-v2 proposed. It was relaxed in ωB97X-D3(BJ), in PySCF.", "cross_section": "The binary-encounter-Bethe (BEB) model of Kim and Rudd (Phys. Rev. A 50, 3954), a formula with no fitted constant, on the binding and kinetic energies of Hartree–Fock orbitals from PySCF 2.15.1. Those are in def2-TZVP. The level with the largest share (86%) of the orbital that ωB97X-D3(BJ)'s ion lacks is moved to ωB97M-V's vertical ionisation energy, as is any that lies above that, and the others keep Hartree–Fock's energies, which are often too deep. The rates depend strongly on those levels, so they're rougher than the peak. It's the total over all the ions that a collision gives, but leaves out excitation followed by autoionisation. Orbitals of like energies are listed together. Atoms beyond Ne have that basis uncontracted, and SBKJC core potentials, after Huo and Kim (Chem. Phys. Lett. 319, 576). Ionisation from those cores is left out.", "on_G₀W₀'s_levels": "The same sum, on ωB97X-D3(BJ)'s orbitals in that basis, with their binding energies from PySCF's G₀W₀ (density-fitted, by analytic continuation), and with no level moved. Each estimates a band of the photoelectron spectrum, without spin–orbit coupling, though beyond about 20 eV a real band often breaks up into satellites. Levels that DFT puts deeper than 40 eV only keep DFT's energies, and are marked so. A level's make-up is Löwdin's, in the free atoms' orbitals. Each spin has levels of its own, which only roughly stand for the ion's multiplets.", "dipole_and_polarisability": "ωB97M-V without its VV10 term, in PySCF, with all electrons in x2c-TZVPPall and diffuse functions. The polarisability is the electronic part alone, from the dipole in small static fields."}, "checks_against_measurements": ["On 1 measured peak cross section of a transition metal's compound, BEB on Hartree–Fock's levels is off by 0.30 Å² (2.0%), but that is too few to judge. BEB on G₀W₀'s levels is off by 9.7%.", "The rates, and the cross sections away from the peak, aren't checked.", "On 23 measured first photoelectron bands of transition metals' compounds (mostly closed shells), G₀W₀ is off by a mean of 0.25 eV (2.6%) and at most 0.7 eV, which passes the limit of 5% that was set beforehand. Their deeper levels aren't checked.", "On 16 measured polarisabilities (of hydrides, halides, three metallocenes and OsO4), ωB97M-V is off by a mean of 0.31 Å³ (3.6%), which passes the limit of 6% that was set beforehand, as do its trends. It had no case like this one, so this counts as unchecked."], "doubts": ["Some of these results are doubtful; see the notes after them."], "vertical_ionisation_energy_eV": {"ωB97M-V": 8.47, "PBE0-D3(BJ)": 8.12, "r²SCAN-D4": 7.83, "B2GP-PLYP-D3(BJ)": 7.9}, "Hartree–Fock_orbitals_[binding_eV,kinetic_eV,electrons]": [[10.8, 41.0, 1, "moved to the ionisation energy"], [11.6, 25.9, 3], [12.1, 25.0, 5], [12.3, 25.7, 3], [12.6, 24.2, 1], [13.1, 26.0, 2], [13.5, 40.9, 2], [13.9, 26.7, 2], [14.2, 22.1, 1], [14.3, 26.6, 2], [14.7, 28.9, 4], [15.0, 23.6, 2], [15.7, 27.4, 2], [15.9, 32.3, 2], [16.2, 33.6, 3], [16.5, 27.1, 4], [19.2, 43.5, 2], [20.0, 39.1, 4], [25.6, 42.2, 2], [27.9, 40.1, 2], [29.1, 16.1, 4], [29.6, 16.2, 4], [30.4, 14.3, 2], [39.7, 68.9, 2], [56.9, 50.6, 2], [58.3, 50.4, 2], [59.4, 50.2, 2], [98.8, 37.0, 2], [308.1, 436.0, 4], [562.2, 794.4, 2]], "BEB_cross_section_Å²": {"10 eV": 0.13, "12 eV": 0.36, "15 eV": 2.6, "20 eV": 8.44, "30 eV": 16.9, "50 eV": 24.1, "70 eV": 25.7, "100 eV": 25.1, "200 eV": 19.9, "500 eV": 11.7, "1000 eV": 7.06}, "its_peak": {"eV": 76, "Å²": 25.7}, "BEB_rate_coefficient_for_Maxwellian_electrons_m³_per_s": {"kT = 2 eV": {"value": 4.2e-16, "with_the_methods'_highest_and_lowest_ionisation_energies": [4.2e-16, 5e-16]}, "kT = 3 eV": {"value": 3.9e-15, "with_the_methods'_highest_and_lowest_ionisation_energies": [3.9e-15, 4.2e-15]}, "kT = 5 eV": {"value": 2.9e-14, "with_the_methods'_highest_and_lowest_ionisation_energies": [2.9e-14, 3e-14]}, "kT = 10 eV": {"value": 1.7e-13, "with_the_methods'_highest_and_lowest_ionisation_energies": [1.7e-13, 1.7e-13]}}, "on_G₀W₀'s_levels": {"G₀W₀_levels_[binding_eV,kinetic_eV,electrons,make-up]": [[8.3, 44.2, 1, "49% W 5d, 48% Cl 3p"], [10.6, 26.3, 3, "99% Cl 3p"], [11.1, 25.7, 5, "97% Cl 3p"], [11.3, 25.8, 4, "98% Cl 3p"], [11.9, 27.8, 2, "89% Cl 3p"], [11.9, 48.7, 2, "48% O 2p, 28% Cl 3p"], [12.6, 25.6, 2, "88% Cl 3p"], [12.9, 23.0, 1, "78% Cl 3p"], [13.0, 26.4, 2, "88% Cl 3p"], [13.3, 33.0, 2, "62% Cl 3p"], [13.5, 24.6, 4, "64% Cl 3p, 26% W 5d"], [13.5, 28.2, 1, "47% Cl 3p, 34% W 5d"], [14.0, 28.1, 2, "64% Cl 3p, 24% W 5d"], [14.8, 32.9, 3, "39% C 2p, 25% H 1s"], [14.8, 33.0, 1, "27% Cl 3p, 24% C 2p"], [14.9, 26.1, 2, "59% Cl 3p"], [15.4, 28.3, 2, "50% C 2p, 30% H 1s"], [17.7, 44.4, 2, "38% C 2p, 36% O 2p"], [17.8, 35.6, 2, "41% C 2p, 34% O 2p"], [18.2, 38.5, 2, "37% O 2p, 32% C 2p"], [22.8, 43.5, 2, "34% C 2s, 33% H 1s"], [24.4, 16.5, 5, "90% Cl 3s"], [24.6, 40.9, 2, "42% C 2s, 24% H 1s"], [24.8, 16.3, 3, "91% Cl 3s"], [25.3, 14.4, 2, "79% Cl 3s"], [33.7, 69.1, 2, "63% O 2s"], [51.9, 50.3, 4, "98% W 5p", "DFT's"], [52.5, 50.2, 2, "98% W 5p", "DFT's"], [88.0, 37.4, 2, "98% W 5s", "DFT's"], [281.9, 435.6, 4, "99% C 1s", "DFT's"], [525.6, 793.8, 2, "100% O 1s", "DFT's"]], "BEB_cross_section_Å²": {"10 eV": 0.142, "12 eV": 1.0, "15 eV": 4.73, "20 eV": 12.0, "30 eV": 21.7, "50 eV": 29.3, "70 eV": 30.6, "100 eV": 29.4, "200 eV": 22.9, "500 eV": 13.3, "1000 eV": 7.99}, "its_peak": {"eV": 70, "Å²": 30.6}, "BEB_rate_coefficient_for_Maxwellian_electrons_m³_per_s": {"kT = 2 eV": 7.3e-16, "kT = 3 eV": 6.3e-15, "kT = 5 eV": 4.2e-14, "kT = 10 eV": 2.2e-13}, "agreement": "Its first level, at 8.32 eV, is 1% below ωB97M-V's vertical ionisation energy without its spin–orbit shift. Its peak is 19% above that on Hartree–Fock's levels, and its rate at kT = 3 eV is 59% above theirs."}, "in_ωB97M-V": {"dipole_moment_D": 5.44, "mean_polarisability_Å³": 22.6}, "atoms_in_ωB97X-D3(BJ)_Å": "W 0.000 0.000 0.000; Cl -0.132 1.395 -1.842; Cl -0.003 -1.378 1.867; Cl 2.235 -0.107 -0.160; Cl -0.488 -1.787 -1.329; Cl -0.107 1.798 1.406; C -2.996 -0.917 0.742; O -2.214 0.116 0.116; C -2.927 1.362 0.031; H -2.472 -1.867 0.599; H -3.981 -0.952 0.254; H -3.099 -0.703 1.816; H -3.876 1.185 -0.498; H -2.308 2.063 -0.535; H -3.113 1.748 1.045", "notes_on_the_results": {"doubts": ["ωB97M-V lies 0.35 eV outside the other functionals' range for the vertical ionisation energy, so the main value is unsure. In smaller compounds of transition metals where it did so, CCSD(T) usually lay towards the others."]}, "run_times": ["ωB97X-D3(BJ) relaxations of a neutral species, with its vibrations, and its single points in four functionals and with spin–orbit coupling, and its ions at that structure, its Hartree–Fock orbitals and its dipole in small fields, in PySCF (15 atoms): 2,617 s on 16 vCPUs (Intel Xeon).", "ωB97X-D3(BJ) single points of a neutral and its cation, with the neutral's Hartree–Fock orbitals and G0W0 levels, in PySCF (15 atoms): 440 s on 16 vCPUs (Intel Xeon)."]}